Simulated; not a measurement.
{"formula": "C24H34O14", "space_group": "P-1", "property": "relaxed structure and formation energy", "method": {"name": "r²SCAN+rVV10", "program": "dft", "known_error": "On molecular and organic crystals with hydrogen in our tests, none with a Hubbard U, it put 14 formation energies 0.1 eV per atom below their measured enthalpies, and made volumes 5% too small, on average. Its competing phases and elements may have used any of our builds. Put on one zero, their energies agreed within 0.13 meV per atom in nine of ten, but about one magnetic run in fifty ended in another state."}, "notes": ["The hull is built from a list of measured and predicted phases of these elements, in the same method. Most of those were relaxed by a learned potential and then loosely by DFT, which in a few left the potential's cell as it was.", "The formation energy leaves out zero-point energy, which matters with so much hydrogen.", "The cohesive energy is relative to free atoms, and not to free molecules.", "An organic compound can lie far above the hull and still keep, since its bonds change only over high barriers.", "The groups are judged by their atoms' distances, and leave out bonds to metals.", "A label such as C1 counts that element's sites, in the structure's order.", "The formation energy is relative to graphite, H₂ molecules and O₂ molecules.", "Our list of phases has no other structure of this formula, so none was compared.", "In a crystal of molecules, the gap in r²SCAN+rVV10 was typically 35 to 45% narrower than by G₀W₀ in our tests."], "values": {"formation_energy_eV_per_atom": -0.525, "energy_above_hull_meV_per_atom": 124, "cohesive_energy_eV_per_atom": 4.75, "band_gap_eV": 4.15, "gap_is_direct": false, "least_direct_gap_eV": 4.19, "density_g_per_cm3": 1.46, "volume_Å3_per_atom": 8.64, "magnetic_order": "none", "covalent_groups_of_non_metals_per_formula_unit": {"C24H30O12": 1, "H2O": 2}, "dimensions_of_bonding": 0, "is_polar": false, "nearest_neighbours_Å": {"H–O": 0.97, "C–H": 1.09, "C–O": 1.22, "C–C": 1.4}, "neighbours": {"C1, C2 and C4": "3 C at 1.40 to 1.51 Å", "C3, C5, C6, C7, C9 and C11": "2 H at 1.09 Å (106 to 108° apart) and 2 C at 1.50 to 1.55 Å (C–C–C 107 to 113°)", "C8, C10 and C12": "2 O at 1.22 to 1.32 Å (122 to 123° apart) and 1 C at 1.50 Å", "H1, H2, H3, H4, H5, H6, H7, H9, H10, H11, H14 and H17": "1 C at 1.09 Å", "H8": "1 O at 1.04 Å, facing 1 O at 1.47 Å (O–H···O 169°)", "H12 and H15": "1 O at 1.00 to 1.01 Å, facing 1 O at 1.63 to 1.65 Å (O–H···O 160 to 169°)", "H13 and H16": "1 O at 0.97 Å, facing 1 O at 1.81 to 1.82 Å (O–H···O 156 to 158°)", "O1, O2 and O3": "1 H at 1.00 to 1.04 Å and 1 C at 1.30 to 1.32 Å", "O4, O6 and O7": "1 C at 1.22 to 1.24 Å", "O5": "2 H at 0.97 Å (108° apart)"}, "lowest_mixture_of_other_formulas": [{"formula": "H2O", "space_group": "R-3", "share_of_atoms": 0.583, "formation_energy_eV_per_atom": -1.067, "structure_is_from": "the Materials Project"}, {"formula": "C", "share_of_atoms": 0.312}, {"formula": "CH4", "space_group": "I-43m", "share_of_atoms": 0.104, "formation_energy_eV_per_atom": -0.258, "structure_is_from": "the Materials Project"}], "energy_above_that_mixture_meV_per_atom": 124}, "structure": {"cell": {"a": 8.835, "b": 9.227, "c": 9.09, "alpha": 90.94, "beta": 107.23, "gamma": 116.8}, "sites": [["C", "2i", 0.0482, 0.4297, 0.1298], ["C", "2i", 0.0575, 0.6698, 0.0182], ["C", "2i", 0.0973, 0.3529, 0.2695], ["C", "2i", 0.1086, 0.6002, 0.1472], ["C", "2i", 0.1216, 0.7269, 0.4048], ["C", "2i", 0.1185, 0.8524, 0.0375], ["C", "2i", 0.2286, 0.7081, 0.3049], ["C", "2i", 0.2504, 0.8017, 0.5683], ["C", "2i", 0.2704, 0.3408, 0.2899], ["C", "2i", 0.3104, 0.2605, 0.4281], ["C", "2i", 0.3021, 0.95, 0.0158], ["C", "2i", 0.348, 0.1244, -0.0017], ["H", "2i", 0.0125, 0.7709, 0.7421], ["H", "2i", 0.0126, 0.6064, 0.403], ["H", "2i", 0.0205, 0.8773, 0.953], ["H", "2i", 0.0632, 0.8056, 0.3587], ["H", "2i", 0.1159, 0.4229, 0.377], ["H", "2i", 0.1279, 0.8997, 0.1523], ["H", "2i", 0.2584, 0.2724, 0.1847], ["H", "2i", 0.265, 0.2623, 0.879], ["H", "2i", 0.3126, 0.6568, 0.3699], ["H", "2i", 0.2986, 0.8922, 0.908], ["H", "2i", 0.3221, 0.8307, 0.2929], ["H", "2i", 0.3372, 0.0726, 0.4895], ["H", "2i", 0.318, 0.4122, 0.7276], ["H", "2i", 0.3844, 0.4646, 0.3117], ["H", "2i", 0.362, 0.7407, 0.7564], ["H", "2i", 0.3859, 0.5317, 0.8854], ["H", "2i", 0.41, 0.9495, 0.1122], ["O", "2i", 0.2225, 0.1406, 0.8936], ["O", "2i", 0.2633, 0.6902, 0.6521], ["O", "2i", 0.3238, 0.1274, 0.395], ["O", "2i", 0.3266, 0.3114, 0.5598], ["O", "2i", 0.3001, 0.4207, 0.8272], ["O", "2i", 0.3426, 0.9508, 0.6189], ["O", "2i", 0.4944, 0.2441, 0.0758]], "relaxed_in": "r²SCAN+rVV10", "before_relaxation": {"source": "a measured one from the Crystallography Open Database", "space_group": "P-1", "cell": {"a": 9.228, "b": 9.29, "c": 9.515, "alpha": 91.24, "beta": 109.18, "gamma": 116.51}, "sites": [["C", "2i", 0.0429, 0.4284, 0.1247], ["C", "2i", 0.0608, 0.6698, 0.0215], ["C", "2i", 0.0876, 0.3502, 0.2598], ["C", "2i", 0.105, 0.5985, 0.1454], ["C", "2i", 0.1205, 0.7242, 0.3954], ["C", "2i", 0.1262, 0.8537, 0.0435], ["C", "2i", 0.2225, 0.7046, 0.3031], ["C", "2i", 0.2456, 0.8, 0.5566], ["C", "2i", 0.2537, 0.3363, 0.2872], ["C", "2i", 0.2937, 0.2615, 0.4228], ["C", "2i", 0.3042, 0.946, 0.0282], ["C", "2i", 0.3541, 0.1204, 0.0127], ["H", "2i", 0.0096, 0.7586, 0.757], ["H", "2i", 0.0259, 0.618, 0.3906], ["H", "2i", 0.0416, 0.8755, 0.9686], ["H", "2i", 0.0708, 0.7939, 0.3542], ["H", "2i", 0.1032, 0.4151, 0.35], ["H", "2i", 0.1369, 0.8938, 0.1433], ["H", "2i", 0.238, 0.2691, 0.1984], ["H", "2i", 0.2736, 0.2394, 0.8896], ["H", "2i", 0.2924, 0.6563, 0.3585], ["H", "2i", 0.3008, 0.8885, 0.9399], ["H", "2i", 0.3018, 0.8124, 0.2935], ["H", "2i", 0.3194, 0.0796, 0.4849], ["H", "2i", 0.3342, 0.3939, 0.7377], ["H", "2i", 0.3514, 0.4445, 0.303], ["H", "2i", 0.3507, 0.7436, 0.7328], ["H", "2i", 0.3759, 0.5185, 0.8798], ["H", "2i", 0.3935, 0.945, 0.1167], ["O", "2i", 0.2344, 0.1364, 0.9058], ["O", "2i", 0.2596, 0.6902, 0.6368], ["O", "2i", 0.3117, 0.1341, 0.3971], ["O", "2i", 0.3148, 0.3163, 0.546], ["O", "2i", 0.3306, 0.4145, 0.8304], ["O", "2i", 0.3321, 0.9456, 0.6092], ["O", "2i", 0.4937, 0.2369, 0.0911]]}}, "measured": ["Measured at an unlisted temperature: a = 9.228 Å, b = 9.290 Å, c = 9.515 Å, α = 91.24°, β = 109.18° and γ = 116.51° (Podlaha et al., Zeitschrift für Kristallographie - New Crystal Structures 214, 183, 1999; COD 8101470). The relaxed volume is 8.0% smaller. In the measured cell, the relaxed fractional coordinates put the farthest atom 0.30 Å from its measured place. One C atom's 2 nearest O in the measured crystal lie at a mean of 1.24 Å, and in the relaxed one the same atoms lie at a mean of 1.27 Å. Either the calculation or the measurement may be at fault, since published coordinates are often much less sure than the cell."], "notes_on_the_results": {"notes": ["DFT reaches this structure both by itself and after a learned potential has taken the relaxation's first steps. No distortion of lower symmetry was looked for, except any that an order of spins or orbitals brings, so the crystal may be unstable against one.", "Its volume ends 8% smaller than in the measured structure from which it began. The calculation leaves out thermal and zero-point expansion.", "The strongest bonds, judged by their lengths, form separate C₂₄H₃₀O₁₂ and H₂O groups, and the shortest contact between those is H–O at 1.47 Å. Between atoms other than H it is O–O at 2.49 Å.", "No moments survive from a start with parallel spins.", "The band gap is indirect, from the zone-boundary point k = (0, 0.5, 0) to the zone-boundary point k = (0, 0.5, −0.5). The least direct gap lies at the zone-boundary point k = (0, 0.5, −0.5). Here k is in the reciprocal axes of the conventional cell."]}, "run_times": {"relaxation_and_ground_state": ["The learned potential PET-MAD, first guess at the structure, which DFT may not use (72 atoms): 60 s on 4 vCPUs (AMD EPYC).", "r²SCAN+rVV10 single point, 2 runs (72 atoms, 18 k-points, spin-polarised): 16 to 17 s each on 16 vCPUs (AMD EPYC).", "r²SCAN+rVV10 relaxation, 5 runs (72 atoms): from 14 s (18 k-points, 2 steps) to 38 s (18 k-points, 12 steps) on 16 vCPUs (AMD EPYC), summing to 2.1 min.", "r²SCAN+rVV10 single point with band energies, 3 runs (72 atoms, 18 k-points): from 12 s (bands at 15 k-points) to 31 s (bands at 96 k-points) on 16 vCPUs (AMD EPYC), summing to 64 s.", "Together these used 64 vCPU-minutes."]}}